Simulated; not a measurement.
{"formula": "Cu5Au", "space_group": "Amm2", "property": "orbital make-up of the electronic states", "method": {"name": "r²SCAN, with Löwdin's projections of the states", "program": "our DFT code", "known_error": "In our tests on 61 crystals, our DFT code and VASP agreed within 0.05 eV on a centre and 1 point on a share nine times in ten, but another choice of orbitals often changes a share by 10 to 60% of itself, and typically moves a centre by 0.1 eV, or by 0.3 for an early metal's d and 0.7 for a metal's p."}, "notes": ["Our DFT code projects the states on free atoms' orbitals, made orthogonal by Löwdin's method, and our own script averages over energy, so counts and shares are approximate.", "A shell's centre is the mean energy of the middle 80% of its filled states, over all its element's atoms, and its marks are the means around their 10% and 90% points. Its count includes its share of the bonds, so a formally empty shell has one too.", "Energies are from the Fermi level, and states are counted down to −12 eV. A shell may have gaps between its marks, so its centre is a mean and needn't be a level. Weight in a distant band can pull a mark far out, and the centre too.", "Densities of states are of both spins, and are converged to about 5%, except beside narrow peaks and in dips. Those at the Fermi level are averaged over about 0.1 eV, so beside a steep edge they take in its tail.", "These states are calculated without spin–orbit coupling, which would split Au 5d."], "caution": "Some of these results are doubtful; see the notes after them.", "values": {"filled_shells": {"Cu 3d": {"electrons_per_atom": 9.8, "centre_eV": -2.82, "lower_mark_eV": -4.4, "upper_mark_eV": -1.7}, "Au 5d": {"electrons_per_atom": 9.7, "centre_eV": -5.26, "lower_mark_eV": -6.9, "upper_mark_eV": -2.3}}, "states_at_the_fermi_level_per_eV_per_atom": 0.3, "mean_states_per_eV_per_atom_in_ranges_from_the_fermi_level": {"−1.5 to 0 eV": 0.34, "−0.3 to 0 eV": 0.3, "0 to 0.3 eV": 0.3, "0 to 1.5 eV": 0.26}, "shares_at_the_fermi_level_percent": {"Cu 3d": 27, "Au 5d": 5, "the rest": 68}, "states_at_the_fermi_level_per_eV_per_atom_of_its_element": {"Cu 3d": 0.096, "Au 5d": 0.088}}, "structure": {"cell": {"a": 4.24, "b": 2.662, "c": 13.414}, "sites": [["Cu", "2a", 0, 0, 0], ["Cu", "2a", 0, 0, 0.319], ["Cu", "2a", 0, 0, 0.6591], ["Cu", "2b", 0.5, 0, 0.2063], ["Cu", "2b", 0.5, 0, 0.552], ["Au", "2b", 0.5, 0, 0.8804]], "relaxed_in": "r²SCAN", "starting_structure": "a calculated one from the Alexandria database"}, "ground_state": {"method": "r²SCAN", "program": "our DFT code", "energy_above_hull_meV_per_atom": 49, "magnetic_order": "none"}, "notes_on_the_results": {"notes": ["Within 1.5 eV of the Fermi level the density of states, per eV and atom and averaged over about 0.1 eV, is highest (0.64) at the lower end of that range. Within 1.5 eV of the Fermi level it is lowest (0.23) at +1.15 eV.", "The rest of the states lies in shells that aren't named, such as most elements' outer s, or in no orbital, as between the atoms. At the Fermi level it is so large that the named shells are a poor description. Most metals' empty p shells aren't projected on, so their neighbours' counts and shares take in part of that weight.", "The remaining notes are on the crystal's structure and ground state.", "Another structure of this formula, one from Alexandria in space group Cmmm, lies 40 meV per atom below the crystal."]}, "run_times": {"this_property": ["Our DFT code, r²SCAN single point with density of states (6 atoms, 1,764 k-points, 10,000-point k-mesh for the density of states): 90 s on 16 vCPUs (Intel Xeon)."]}}